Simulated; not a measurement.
{"formula": "AlP0.108As0.892", "space_group": "F-43m", "property": "random alloy", "of": {"alloy": "AlP1-xAsx", "x": 0.892}, "method": {"name": "r²SCAN on a special quasirandom cell of 130 atoms, at 0 K and without the entropy of mixing; the gap is HSE06's without spin–orbit coupling, self-consistent on one k-point, plus what a dense mesh adds in the end members, and with degenerate band edges averaged", "program": "The DFT code, and icet 4.0 for the arrangement", "known_error": "In our tests on 14 alloys of tetrahedral semiconductors, the gap (with spin–orbit coupling, where that was calculated) was on average 0.2 eV narrower than the measured one (mostly at low temperature); outside the nitrides the bowing was on average 0.1 eV off, and usually too small; and six alloys' interaction parameters lay on average 0.03 eV from those fitted to phase diagrams, usually above."}, "notes": ["The distances are means over each shared site's 4 nearest atoms.", "Our list of phases has no other structure of this formula, so none was compared."], "values": {"band_gap_eV": 2.09, "band_gap_with_spin_orbit_eV": 2.0, "gap_type": "indirect", "valence_top_at": "Γ", "conduction_bottom_at": "X", "least_direct_gap_at_the_points_calculated_eV": 3.0, "bowing_at_this_x_eV": 0.21, "end_members_gaps_in_this_structure_eV": {"AlP": 2.29, "AlAs": 2.09}, "mixing_energy_meV_per_atom": 1.9, "interaction_parameter_eV_per_shared_site": 0.04, "formation_energy_eV_per_atom": -0.637, "density_g_per_cm3": 3.57, "volume_Å3_per_atom": 22.62, "volume_above_vegards_law_percent": -0.1, "mean_nearest_neighbour_distances_Å": {"Al–P": 2.39, "Al–As": 2.46}}, "structure": {"cell": {"a": 5.656}, "sites": [["Al", "4a", 0, 0, 0], [{"P": 0.108, "As": 0.892}, "4c", 0.25, 0.25, 0.25]], "relaxed_in": "r²SCAN", "starting_structure": "one between the relaxed AlP and AlAs, both begun in the structure of AlP, which is a measured one from the Crystallography Open Database"}, "ground_state": {"method": "r²SCAN", "program": "dft", "energy_above_hull_meV_per_atom": 2}, "notes_on_the_results": {"notes": ["The gap with spin–orbit coupling is HSE06's, less the 0.09 eV that the coupling takes from r²SCAN's gap in this cell.", "The structure is the supercell's average, in AlP's symmetry, and the atoms lie up to 0.08 Å from its sites. A learned potential took the relaxation's first steps, and DFT finished it.", "The formation energy is relative to fcc Al, black As (not its usual form) and black P (measured enthalpies start from red P or else from white P, which lies higher)."]}, "run_times": {"this_property": ["The learned potential PET-MAD, first guess at the structure, which DFT may not use, 2 runs (2 atoms): 10 to 13 s each on 4 vCPUs.", "r²SCAN single point, 6 runs (2 atoms): from 2 s (1,024 k-points) to 8 s (520 k-points) on 4 vCPUs, summing to 26 s.", "r²SCAN relaxation, 2 runs (2 atoms, 6×6×6 k-mesh): 3 s (3 steps) and 4 s (4 steps) on 4 vCPUs (Intel Xeon).", "r²SCAN relaxation (130 atoms, 2×2×2 k-mesh, 3 steps): 20 min on 16 vCPUs (Intel Xeon).", "r²SCAN single point with band energies, 10 runs (2 atoms): from 1 s (6×6×6 k-mesh, bands at 27 k-points) to 4 s (65 k-points, bands at 3 k-points) on 4 vCPUs, summing to 26 s.", "r²SCAN single point with band energies (130 atoms, 1 k-point, bands at 4 k-points): 4.8 min on 16 vCPUs (Intel Xeon).", "The learned potential PET-MAD, relaxations of the shaken end members, with the choice of their supercell (130 atoms): 56 s on 4 vCPUs (Intel Xeon).", "HSE06 single point with band energies, 4 runs (2 atoms, bands at 3 k-points): from 4 s (6×6×6 k-mesh) to 86 s (65 k-points) on 16 vCPUs, summing to 2.0 min.", "icet and the learned potential PET-MAD, search for a special quasirandom structure, and its relaxation to start DFT from (130 atoms): 60 s on 4 vCPUs (AMD EPYC).", "r²SCAN+SOC single point with band energies, 2 runs (2 atoms, 65 k-points, bands at 3 k-points): 8 to 10 s each on 4 vCPUs (AMD EPYC).", "r²SCAN+SOC single point with band energies (130 atoms, 1 k-point, bands at 2 k-points): 19 min on 32 vCPUs (AMD EPYC).", "HSE06 single point with unfolded bands (130 atoms, 1 k-point, bands at 2 k-points): 16 min on 32 vCPUs (AMD EPYC).", "Together these used 26 vCPU-hours.", "Its runs, timed or not, include those on its pure end members."]}}